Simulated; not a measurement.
{"formula": "YMgNi2", "space_group": "Amm2", "property": "a calculation that gave no result", "of": {"calculation": "a search for hops in a learned potential", "settings": {"ion": "Ni", "by": "vacancy"}}, "method": {"name": "a search for hops in a learned potential, for the crystal as relaxed in r²SCAN", "program": "UPET 0.3.1, and the DFT code"}, "structure": {"cell": {"a": 3.828, "b": 3.806, "c": 9.768}, "sites": [["Y", "2a", 0, 0, 0], ["Mg", "2b", 0.5, 0, 0.2898], ["Ni", "2a", 0, 0, 0.7177], ["Ni", "2b", 0.5, 0, 0.5849]], "relaxed_in": "r²SCAN", "starting_structure": "a calculated one from the Alexandria database"}, "ground_state": {"method": "r²SCAN", "program": "dft", "energy_above_hull_meV_per_atom": 76, "magnetic_order": "none"}, "notes_on_the_results": {"notes": ["No barrier is given for Ni by vacancies in all three directions, since the lowest path that was found between Ni's own sites needs a hop of 4.49 Å, while Y's lie 2.76 Å from them, so that a cycle of jumps through those, which isn't tried, may be lower. So DFT had no sound path to calculate. The search ran in the learned potential PET-MAD, in a supercell of 48 atoms that repeats every 9.8 Å, with the crystal's lattice held. The vacancy and its saddles were then relaxed again in a cell of 288 atoms (18.2 Å), whose energies are given. The vacancy is lowest at Ni1. It is 0.26 eV higher at Ni2. Energies are counted from the vacancy's lowest form. The vacancy's lowest hops are one from Ni1 to Ni2, of 2.31 Å in the ac plane, with its saddle at 0.26 eV; one from Ni1 to Ni1, of 3.81 Å along b, at 0.90 eV; one from Ni1 to Ni1, of 3.83 Å along a, at 1.60 eV; one from Ni1 to Ni2, of 4.49 Å, at 1.84 eV; one from Ni2 to Ni2, of 3.81 Å along b, at 1.93 eV. Of 11 candidate hops, 8 were followed to a saddle. As the potential relaxes them, without DFT, the hops that it followed to a saddle cross the crystal in all three directions at 1.84 eV, which fails a check and may be far off. That figure doesn't count as a value. Every barrier, place, length and energy here, but the perfect crystal's, comes from structures that the learned potential relaxed and DFT didn't. In the supercell the potential has 0.21 eV for the saddle that limits its own easiest path, and on the same structures, with no atom moved, a second potential, PET-OMat, has 0.16 eV."]}, "run_times": {"this_calculation": ["The learned potential PET-MAD, relaxations and nudged elastic bands for a vacancy's hops, then single points of the smaller cell in PET-OMat (47 atoms, at least 8 paths, minima and saddles relaxed again with 287 atoms): 27 min on 16 vCPUs (AMD EPYC)."]}}